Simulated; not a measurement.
{"formula": "LaSi5", "space_group": "C2/m", "property": "optical response and colour of a metal", "method": {"name": "r²SCAN", "program": "dft", "known_error": "In our tests on 21 metals, its reflectance near 633 nm missed the measured one by 4 percentage points in the median, but by 19 to 28 in copper, TiN and AuAl₂, and in an earlier test by 38 in VN."}, "notes": ["The spectrum is that of independent particles, without local fields or spin–orbit coupling. The free electrons' damping isn't calculated, but taken as 0.1 eV. The transitions between bands are smeared by 0.1 eV, and their lifetimes, which would smooth peaks and dips, are left out.", "A reflectance is a flat surface's at normal incidence, and the colour is that of its mirror reflection in daylight. They and ε are means over polarisations. The film is free-standing and has that mean ε, and the sunlight is AM1.5G. The sphere is far smaller than the wavelength, and a value for a range is a mean over photon energy.", "r²SCAN misplaces the f levels of La, so the transitions from or to them are unreliable.", "The lowest plasmon is taken as the first energy at which ε₁ rises through zero with an ε₂ under 2, or under 5 if that zero is sharp. The strongest peak of energy loss can lie far higher. Over 8 eV ε₁ often grazes zero, so the plasmon can be many eV wide, and another zero could have counted. Its energy hasn't been tested against measurement."], "structure": {"cell": {"a": 15.022, "b": 3.919, "c": 8.913, "beta": 106.36}, "sites": [["La", "4i", 0.0788, 0, 0.2565], ["Si", "4i", 0.1389, 0, 0.6967], ["Si", "4i", 0.1682, 0, -0.0262], ["Si", "4i", 0.261, 0, 0.5798], ["Si", "4i", 0.4314, 0, 0.0374], ["Si", "4i", 0.4517, 0, 0.3722]], "relaxed_in": "r²SCAN", "starting_structure": "a calculated one from the Materials Project"}, "values": {"unscreened_plasma_energy_of_free_electrons_eV": 1.77, "least_unscreened_plasma_energy_over_polarisations_eV": 1.33, "polarisation_of_plasmon_and_onset": "in the direction in which the crystal conducts best", "lowest_plasmon_eV": 15.15, "interband_onset_eV": null, "reflectance_percent": {"450 nm": 49, "550 nm": 49, "633 nm": 48, "650 nm": 49}, "permittivity_at_633_nm": {"ε1": 9.7, "ε2": 20}, "interband_ε2": {"0.5 eV": 53, "0.75 eV": 32, "1 eV": 23, "1.25 eV": 21, "1.5 eV": 18, "2 eV": 19, "3 eV": 20, "5 eV": 11}, "colour_CIELAB": {"L*": 75, "a*": -1, "b*": 0, "C*": 1}, "sunlight_absorbed_by_an_opaque_piece_percent": 49, "daylight_through_a_10_nm_film_percent": 22, "width_of_hyperbolic_range_eV": 0.0, "absorption_of_a_small_sphere_in_water_um2_per_um3": {"400 to 700 nm": 10, "700 to 1350 nm": 4.7}, "mean_interband_ε2_from_800_to_2500_nm": 27}, "ground_state": {"method": "r²SCAN", "program": "dft", "energy_above_hull_meV_per_atom": 187, "magnetic_order": "none"}, "notes_on_the_results": {"notes": ["The free electrons' plasma energy is 1.77 eV (2.0 at 7° from c, 1.9 along b and 1.3 nearly perpendicular to the bc plane). The plasmon is given for light polarised in the direction in which the crystal conducts best. That polarisation's ε₁ first rises through zero at 0.13 eV, but with an ε₂ of 214 that is too damped to count as a plasmon. The lowest zero that is sharp, or has little loss, is the plasmon at 15.15 eV.", "For light polarised in the direction in which the crystal conducts best, the ε₂ of the transitions between bands is already over 1 at 0.3 eV, the lowest energy that is looked at, so no onset is given. A clear window, in which it stays under 1 just above the plasmon, is looked for only where the plasmon lies under 5 eV.", "At 633 nm, depending on the polarisation, the reflectance runs from 45 to 51%, a contrast of 6 points.", "The absorption of a small sphere of it in water has no strong, clear peak between 0.5 and 5 eV, but rises to 47 μm² per μm³ by 5 eV. The sphere's plasmon needs ε₁ near −3.5 and a small ε₂.", "From 0.36 eV to 0.92 eV, ε₁ is negative for one polarisation and positive for another, and that is the widest of several such stretches. But to count as hyperbolic it has to be larger in size than ε₂ in both, and no such range is 0.05 eV wide. Within that stretch it comes nearest at 0.56 eV, where ε is −31 + 49i nearly perpendicular to the ab plane and 37 + 43i at 4° from a."]}, "run_times": {"this_property": ["r²SCAN single point with independent-particle optics (12 atoms, 288 k-points, 96 empty bands): 12 min on 16 vCPUs (AMD EPYC)."]}}